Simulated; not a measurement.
{"guest": "C", "face": "θ-CuAl₂(001)", "about": "C on the face and between the atoms under it. That bears on whether it gathers at the face of a growing film of CuAl2, or is buried in it. The face was cut from the crystal with a = 6.04, c = 4.87 Å, with Al outermost.", "coverage": "1 C atom in the cell, or 1.4 on each nm²", "method": "Plane-wave PAW DFT in VASP 6.6.1, with its usual datasets at 450 eV. rev-vdW-DF2 made the structures, from the proposals of the learned potential PET-MAD. RPBE, BEEF-vdW and r²SCAN+rVV10 are single points on those, with all lengths scaled to each one's own lattice. The face is an ideal one, in a small cell with no other defect, and energies are electronic unless they say otherwise. The slab is Al48Cu20, 11.9 Å thick with its lowest 24 atoms held, in a cell of 0.73 nm² by 25.7 Å. Its k-mesh is 3×3 for structures and 4×4 shifted for energies, which are extrapolated from a Gaussian smearing of 0.2 eV, and have a dipole correction. The slab's runs have no spin, and each state was tested for a magnet from one start in rev-vdW-DF2. Against rev-vdW-DF2's, lengths are +1.1% in RPBE, +0.4% in BEEF-vdW, -1.1% in r²SCAN+rVV10. A depth is measured from the surface that a ball of radius 4 Å traces as it rolls over the film's nuclei. An atom is on the face where that is negative, shallow down to 2.15 Å, and deep from there to 5 Å.", "search": "PET-MAD relaxed 141 starts of the atom, on the face and under it, and found 17 minima that leave the other atoms on their sites. DFT relaxed the lowest few of each zone, and also started in up to three shallow holes where PET-MAD has no minimum. A zone's state is the lowest that ended there. Any structure in which whole planes of the film had slid was set aside, even if lower, since these values are for the unfaulted film. PET-MAD then tried 96 bands between near minima, and 48 pushes of the atom. A top is the highest saddle that DFT converged on the lowest route that was found between two states, and was followed down on both sides. A route may begin at any site on the face whose depth is less than −0.8 Å, since moves along the face are taken to be easier. A lower state or route may exist, and a hop this near the face needn't have the bulk's barrier. Last, as a test, each buried state with a film atom over 0.6 Å off its clean site was shaken at random, by about 0.08 Å an atom, and relaxed again. One such shake can miss an unstable state.", "known_errors": ["Our check against measurements, mostly quoted ones, had only lone atoms in pure metals, with no halogen and only two on a lattice site. It added the interstitials' zero-point energies. For the deepest H's energy against the enthalpy of solution in the bulk, in 14 cases (H), rev-vdW-DF2 was off by a mean 0.11 eV (24% of their mean size), and by 21% in the changes between them, which met our mark. The first figure is 42% in RPBE, 52% in BEEF-vdW and 23% in r²SCAN+rVV10. For the face's state against the deepest, beside the enthalpy of segregation, in 15 cases (C, S, Si and H), rev-vdW-DF2 was off by a mean 0.29 eV (23% of their mean size), and by 56% in the changes between them, which missed our mark. The first figure is 25% in RPBE, 25% in BEEF-vdW and 30% in r²SCAN+rVV10. Those on a lattice site were off by 0.70 eV (50%) and 0.75 eV (79%), against measurements that we had marked beforehand as weak.", "For the barriers against measured ones, most of which are of diffusion in the bulk and were set beside the inner hop's, in 15 cases (C, H, N and O), rev-vdW-DF2 was off by a mean 0.24 eV (18% of their mean size), and by 34% in the changes between them, which missed our mark. The first figure is 17% in RPBE, 19% in BEEF-vdW and 19% in r²SCAN+rVV10.", "In random samples, the differences between a case's states and tops moved by a mean 0.01 eV (1% of their mean size) and at most 0.10 eV, in 174 cases, with two more k-points each way in rev-vdW-DF2. Lone atoms' formation energies then moved by a mean 0.01 eV (1% of their mean size) and at most 0.14 eV, in 171 cases. The Bader charges' grid wasn't tested.", "Our DFT code, a second code with its own datasets, differed on the energies between states and tops by a mean 0.02 eV (1% of their mean size) and at most 0.14 eV, in 122 cases, and in r²SCAN+rVV10 by a mean 0.02 eV (1% of their mean size) and at most 0.15 eV, in 122 cases. It didn't repeat the formation energies.", "On lattice sites, a larger slab moved those differences in rev-vdW-DF2 by a mean 0.11 eV (13% of their mean size) and at most 0.53 eV, in 18 cases, and the formation energies by a mean 0.09 eV (5% of their mean size) and at most 0.59 eV, in 20 cases.", "Between the atoms, a larger slab moved those differences in rev-vdW-DF2 by a mean 0.08 eV (4% of their mean size) and at most 0.37 eV, in 9 cases, and the formation energies by a mean 0.05 eV (4% of their mean size) and at most 0.20 eV, in 9 cases.", "With three times the starts, on the same potential, 1 of 119 states and 1 of 15 tops were new or over 0.05 eV lower."], "states": {"on the face": {"formation_energy_eV": {"from": "CH4 less 2 H2, in the gas", "rev-vdW-DF2": 2.09, "RPBE": 2.4, "BEEF-vdW": 2.11, "r²SCAN+rVV10": 2.19, "range": "0.31 eV, 14% of their mean size", "signs": "agree"}, "in_rev-vdW-DF2": {"depth_Å": -0.97, "height_over_the_clean_face's_outermost_atoms_Å": 0.71, "nearest_neighbours_Å": {"Cu": [2.04], "Al": [2.07, 2.07, 2.07, 2.07]}, "bader_charge_e": -2.48, "largest_move_of_a_film_atom_Å": 0.48, "strain_energy_of_the_film_without_its_guests_on_the_structures_mesh_eV": 0.63, "wavenumbers_cm-1": "460 502 508", "it_and_its_neighbours_Å": "C 0.00 0.00 0.71; Cu 0.00 0.00 -1.32; Al 0.50 -1.96 0.30; Al -0.50 1.96 0.30; Al -1.96 -0.50 0.30; Al 1.96 0.50 0.30"}}, "shallow": {"formation_energy_eV": {"from": "CH4 less 2 H2, in the gas", "rev-vdW-DF2": 2.54, "RPBE": 3.01, "BEEF-vdW": 2.7, "r²SCAN+rVV10": 2.8, "range": "0.47 eV, 17% of their mean size", "signs": "agree"}, "energy_over_that_on_the_face_eV": {"rev-vdW-DF2": 0.46, "RPBE": 0.61, "BEEF-vdW": 0.59, "r²SCAN+rVV10": 0.62, "range": "0.16 eV, 28% of their mean size", "signs": "agree"}, "in_rev-vdW-DF2": {"depth_Å": 1.12, "height_over_the_clean_face's_outermost_atoms_Å": -1.26, "nearest_neighbours_Å": {"Al": [1.97, 2.05, 2.05, 2.12, 2.12], "Cu": [2.16]}, "bader_charge_e": -2.85, "largest_move_of_a_film_atom_Å": 0.7, "strain_energy_of_the_film_without_its_guests_on_the_structures_mesh_eV": 0.63, "wavenumbers_cm-1": "442 492 605"}}, "deep": {"formation_energy_eV": {"from": "CH4 less 2 H2, in the gas", "rev-vdW-DF2": 2.47, "RPBE": 2.93, "BEEF-vdW": 2.63, "r²SCAN+rVV10": 2.69, "range": "0.46 eV, 17% of their mean size", "signs": "agree"}, "energy_over_that_on_the_face_eV": {"rev-vdW-DF2": 0.38, "RPBE": 0.53, "BEEF-vdW": 0.52, "r²SCAN+rVV10": 0.5, "range": "0.15 eV, 31% of their mean size", "signs": "agree"}, "in_rev-vdW-DF2": {"depth_Å": 3.26, "height_over_the_clean_face's_outermost_atoms_Å": -3.58, "nearest_neighbours_Å": {"Al": [1.98, 1.99, 1.99, 2.11, 2.26]}, "bader_charge_e": -2.76, "largest_move_of_a_film_atom_Å": 0.47, "strain_energy_of_the_film_without_its_guests_on_the_structures_mesh_eV": 0.57, "wavenumbers_cm-1": "355 463 642", "it_and_its_neighbours_Å": "C 0.00 0.00 -3.58; Al 0.95 0.01 -1.84; Al -0.55 -1.53 -4.73; Al -0.55 1.53 -4.73; Al -1.74 0.00 -2.38; Al 2.04 0.01 -4.57"}}}, "barriers": {"rates": "By transition-state theory for one atom, at kT/h over the highest in free energy of the top and the two states, with no tunnelling or count of equivalent paths. Only that atom vibrates, harmonically and as in rev-vdW-DF2, with modes under 50 cm⁻¹ raised to that. At a top it has the two modes across its own motion.", "°C": [200, 300, 400], "from the face to the shallow state": {"route": "PET-MAD's route has 4 saddles, of which DFT tried the highest 2.", "inward": {"rev-vdW-DF2_zero_point_change_to_the_top_eV": -0.02, "rev-vdW-DF2_prefactor_at_300_°C_per_s": "8.2e+12"}, "top_in_rev-vdW-DF2": {"height_over_the_clean_face's_outermost_atoms_Å": 0.68, "nearest_neighbours_Å": {"Al": [1.92, 1.94], "Cu": [1.98]}, "bader_charge_e": -1.79, "largest_move_of_a_film_atom_Å": 0.53, "strain_energy_of_the_film_without_its_guests_on_the_structures_mesh_eV": 0.36, "wavenumbers_cm-1": "393 689", "it_and_its_neighbours_Å": "C 0.00 0.00 0.68; Al 0.26 1.87 0.33; Al -1.44 -1.24 0.28; Cu 0.77 -0.46 -1.09"}, "minima_on_its_two_sides_in_rev-vdW-DF2": {"outer": {"is": "on the face", "depth_Å": -0.96, "eV_against_the_top_on_the_structures_mesh": -1.12}, "inner": {"is": "on the face", "depth_Å": -0.67, "eV_against_the_top_on_the_structures_mesh": -0.87}}}, "from the shallow state to the deep state": {"route": "PET-MAD's route has 4 saddles, of which DFT tried the highest 4.", "inward": {"barrier_eV": {"rev-vdW-DF2": 0.48, "RPBE": 0.45, "BEEF-vdW": 0.45, "r²SCAN+rVV10": 0.55, "range": "0.10 eV, 21% of their mean size"}, "rev-vdW-DF2_zero_point_change_to_the_top_eV": -0.03, "rev-vdW-DF2_prefactor_at_300_°C_per_s": "8.3e+12", "log10_rate_constant_per_s": {"rev-vdW-DF2": [8.1, 9.0, 9.6], "RPBE": [8.4, 9.2, 9.8], "BEEF-vdW": [8.4, 9.2, 9.8], "r²SCAN+rVV10": [7.3, 8.3, 9.0], "range": [1.1, 0.9, 0.8]}}, "outward": {"barrier_eV": {"rev-vdW-DF2": 0.55, "RPBE": 0.53, "BEEF-vdW": 0.53, "r²SCAN+rVV10": 0.67, "range": "0.14 eV, 25% of their mean size"}, "rev-vdW-DF2_zero_point_change_to_the_top_eV": -0.03, "rev-vdW-DF2_prefactor_at_300_°C_per_s": "7.2e+12", "log10_rate_constant_per_s": {"rev-vdW-DF2": [7.2, 8.2, 9.0], "RPBE": [7.4, 8.4, 9.1], "BEEF-vdW": [7.5, 8.5, 9.1], "r²SCAN+rVV10": [6.0, 7.2, 8.1], "range": [1.5, 1.3, 1.0]}}, "top_in_rev-vdW-DF2": {"depth_Å": 2.35, "height_over_the_clean_face's_outermost_atoms_Å": -2.66, "nearest_neighbours_Å": {"Al": [1.99, 2.0, 2.04, 2.08], "Cu": [2.21]}, "bader_charge_e": -2.55, "largest_move_of_a_film_atom_Å": 0.56, "strain_energy_of_the_film_without_its_guests_on_the_structures_mesh_eV": 0.79, "wavenumbers_cm-1": "476 579", "it_and_its_neighbours_Å": "C 0.00 0.00 -2.66; Al 1.24 1.44 -2.09; Al -1.92 -0.42 -2.27; Al 1.11 -1.68 -2.32; Al -0.05 -0.28 -4.72; Cu -0.95 1.88 -3.31"}, "minima_on_its_two_sides_in_rev-vdW-DF2": {"outer": {"is": "shallow", "depth_Å": 1.96, "eV_against_the_top_on_the_structures_mesh": -0.05}, "inner": {"is": "deep", "depth_Å": 3.26, "eV_against_the_top_on_the_structures_mesh": -0.57}}}}, "doubts": ["Some of these results are doubtful; see the notes after them."], "notes_on_the_results": {"doubts": ["The top before the shallow state has a minimum on its inner side that lies 0.15 eV under that side's state, so the barrier from there is that much higher."]}, "run_times": ["rev-vdW-DF2 single points on a crystal at several volumes in VASP (6 atoms): 532 s on 16 vCPUs (AMD EPYC).", "RPBE single points on a crystal at several volumes in VASP (6 atoms): 125 s on 16 vCPUs (AMD EPYC).", "BEEF-vdW single points on a crystal at several volumes in VASP (6 atoms): 625 s on 16 vCPUs (AMD EPYC).", "r²SCAN+rVV10 single points on a crystal at several volumes in VASP (6 atoms): 693 s on 16 vCPUs (AMD EPYC).", "a search with the learned potential PET-MAD, 6 runs (68 to 69 atoms): 22 to 4,626 s each on 16 vCPUs (AMD EPYC, Intel Xeon).", "rev-vdW-DF2 relaxation of a slab in VASP, with the learned potential PET-MAD choosing the steps, 17 runs (68 to 69 atoms): 406 to 2,672 s each on 16 vCPUs (AMD EPYC, Intel Xeon).", "rev-vdW-DF2 single point on a slab in VASP, with Bader's charges by critic2, 7 runs (68 to 69 atoms): 345 to 670 s each on 16 vCPUs (AMD EPYC).", "RPBE, BEEF-vdW and r²SCAN+rVV10 single points on a slab in VASP, 6 runs (68 to 69 atoms): 2,288 to 5,203 s each on 16 vCPUs (AMD EPYC).", "rev-vdW-DF2 test for spin in VASP (68 atoms): 2,000 s on 16 vCPUs (AMD EPYC).", "rev-vdW-DF2 test for spin, force constants of a guest, and single point without it in VASP, 5 runs (69 atoms): 1,948 to 4,647 s each on 16 vCPUs (AMD EPYC, Intel Xeon).", "rev-vdW-DF2 search for a saddle in VASP, with the learned potential PET-MAD choosing the steps, 6 runs (69 atoms): 1,195 to 2,425 s each on 16 vCPUs (AMD EPYC, Intel Xeon).", "rev-vdW-DF2 relaxations from a saddle's two sides in VASP, with the learned potential PET-MAD choosing the steps, 2 runs (69 atoms): 2,104 to 3,560 s each on 16 vCPUs (AMD EPYC, Intel Xeon).", "rev-vdW-DF2 band between two minima in VASP, with the learned potential PET-MAD choosing the steps (69 atoms): 2,652 s on 32 vCPUs (Intel Xeon).", "rev-vdW-DF2 relaxation of a molecule, and its single points in four functionals, in VASP, 2 runs (2 to 5 atoms): 132 to 153 s each on 16 vCPUs (AMD EPYC)."]}